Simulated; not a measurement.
{"formula": "Na3TiV2Te6", "space_group": "C2/m", "property": "relaxed structure and formation energy", "method": {"name": "r²SCAN+rVV10", "program": "dft"}, "notes": ["A learned potential took the relaxation's first steps, and DFT finished it. No distortion of lower symmetry was looked for, except any that an order of spins or orbitals brings, so the crystal may be unstable against one.", "The values with spin–orbit coupling rest on a further run, with no atom moved and the spins started along c. All the others leave it out.", "The hull is built from a list of measured and predicted phases of these elements, in the same method. Most of those were relaxed by a learned potential and then loosely by DFT, which in a few left the potential's cell as it was.", "In our tests the cohesive energies of 22 transition metals missed by 0.4 eV per atom on average, and a compound carries its elements' errors in proportion.", "A label such as Na1 counts that element's sites, in the structure's order.", "Our list of phases has no other structure of this formula, so none was compared.", "r²SCAN+rVV10 can give a metal moments that are too large, or that the real one lacks, and can choose the wrong order."], "caution": "Some of these results are doubtful; see the notes after them.", "values": {"formation_energy_eV_per_atom": -0.851, "energy_above_hull_meV_per_atom": 0, "cohesive_energy_eV_per_atom": 3.62, "band_gap_eV": 0.0, "states_at_fermi_level_per_eV_per_atom": 0.18, "unenhanced_sommerfeld_coefficient_mJ_per_K2_per_mol_of_atoms": 0.42, "density_g_per_cm3": 5.2, "volume_Å3_per_atom": 26.17, "magnetic_order": "ferromagnetic", "kind_of_order_is_decided_in_this_method": false, "net_moment_μB_per_formula_unit": 5.02, "formation_energy_with_spin_orbit_eV_per_atom": -0.846, "band_gap_with_spin_orbit_eV": 0.0, "states_at_fermi_level_with_spin_orbit_per_eV_per_atom": 0.25, "dimensions_of_bonding": 3, "is_polar": false, "nearest_neighbours_Å": {"V–Te": 2.76, "Ti–Te": 2.78, "Na–Te": 3.14}, "neighbours": {"Na1": "6 Te (2 at 3.16 and 4 at 3.20 Å) [NaTe₆ octahedron, angles 77 to 103°]", "Na2": "6 Te (2 at 3.14, 2 at 3.15 and 2 at 3.17 Å) [NaTe₆ octahedron, angles 78 to 105°]", "Ti": "6 Te (4 at 2.78 and 2 at 2.82 Å) [TiTe₆ octahedron]", "V": "6 Te (2 at 2.76, 2 at 2.83 and 2 at 2.87 Å) [VTe₆ octahedron, angles 85 to 96°]", "Te1": "2 V at 2.76 Å, 1 Ti at 2.82 Å and 3 Na (2 at 3.14 and 1 at 3.16 Å)", "Te2": "1 Ti at 2.78 Å, 2 V at 2.83 and 2.87 Å and 3 Na (1 at 3.15, 1 at 3.17 and 1 at 3.20 Å)"}, "shortest_distances_of_other_pairs_Å": {"V–V": 3.69, "Na–Na": 3.9, "Ti–V": 4.0}, "lowest_mixture_of_other_formulas": [{"formula": "Na2Te", "space_group": "Fm-3m", "share_of_atoms": 0.375, "formation_energy_eV_per_atom": -1.104, "structure_is_from": "the Materials Project"}, {"formula": "V3Te4", "space_group": "C2/m", "share_of_atoms": 0.292, "formation_energy_eV_per_atom": -0.595, "structure_is_from": "the Materials Project"}, {"formula": "TiTe2", "space_group": "P-3m1", "share_of_atoms": 0.25, "formation_energy_eV_per_atom": -0.83, "structure_is_from": "the Materials Project"}, {"formula": "VTe", "space_group": "P6_3/mmc", "share_of_atoms": 0.083, "formation_energy_eV_per_atom": -0.633, "structure_is_from": "the Materials Project"}], "energy_above_that_mixture_meV_per_atom": -3}, "structure": {"cell": {"a": 7.089, "b": 11.919, "c": 7.774, "beta": 107.02}, "sites": [["Na", "2a", 0, 0, 0], ["Na", "4g", 0, 0.3276, 0], ["Ti", "2d", 0, 0.5, 0.5], ["V", "4h", 0, 0.1548, 0.5], ["Te", "4i", 0.2465, 0, 0.7205], ["Te", "8j", 0.2317, 0.3323, 0.7072]], "relaxed_in": "r²SCAN+rVV10", "before_relaxation": {"source": "a calculated one from the Alexandria database", "space_group": "C2/m", "cell": {"a": 6.99, "b": 12.123, "c": 7.932, "beta": 107.16}, "sites": [["Na", "2a", 0, 0, 0], ["Na", "4g", 0, 0.3274, 0], ["Ti", "2d", 0, 0.5, 0.5], ["V", "4h", 0, 0.153, 0.5], ["Te", "4i", 0.2424, 0, 0.7189], ["Te", "8j", 0.2317, 0.3297, 0.701]]}}, "notes_on_the_results": {"notes": ["The states at the Fermi level are averaged over about 0.1 eV. Its bands overlap so little that this average may be what gives it most of them, so they and the Sommerfeld coefficient are only rough.", "Through its 6 Te, each Na shares edges with 6 Na, 2 Ti and 4 V, and corners with 2 Ti and 4 V. Through its 6 Te, Ti shares edges with 6 Na and 6 V, and corners with 6 Na. Through its 6 Te, V shares edges with 6 Na, 3 Ti and 3 V, and corners with 6 Na.", "The formation energy is relative to bcc Na, ω-Ti (lower in r²SCAN+rVV10 than its usual form), bcc V and trigonal Te.", "The magnetic order is undecided, since the lowest states are too close to rank with confidence.", "It has no gap, as the valence and conduction bands overlap, by at least 0.03 eV.", "With spin–orbit coupling it has no gap, as the valence and conduction bands, of both spins together, overlap by at least 0.22 eV. Without it there is none, as they overlap by at least 0.03 eV. The two overlaps come from different k-points, so a change in them needn't all be the coupling's.", "Its bands, in r²SCAN+rVV10, touch or overlap only slightly, and that functional can close a real gap."], "on_the_method": {"known_error": "On compounds with a large volume per atom in our tests, it missed measured formation enthalpies by 0.06 eV per atom and volumes by 1.7% on average. Its competing phases and elements may have used any of our builds. Put on one zero, their energies agreed within 0.13 meV per atom in nine of ten, but about one magnetic run in fifty ended in another state."}}, "run_times": {"relaxation_and_ground_state": ["The learned potential PET-OMat, first guess at the structure, which DFT may not use (12 atoms): 10 s on 4 vCPUs (AMD EPYC).", "r²SCAN+rVV10 single point (12 atoms, 30 k-points, spin-polarised): 17 s on 4 vCPUs (Intel Xeon).", "r²SCAN+rVV10 single point, 19 runs: from 9 s (12 atoms, 5×5×5 k-mesh, light settings) to 81 s (24 atoms, 147 k-points, spin-polarised) on 16 vCPUs (Intel Xeon), summing to 10 min.", "r²SCAN+rVV10 relaxation (12 atoms, 160 k-points, spin-polarised, 7 steps): 47 s on 16 vCPUs (Intel Xeon).", "r²SCAN+rVV10 single point with band energies, 3 runs (12 atoms, 294 k-points, spin-polarised): from 32 s (bands at 5 k-points) to 59 s (bands at 219 k-points) on 16 vCPUs (Intel Xeon), summing to 2.5 min.", "r²SCAN+rVV10 single point with density of states (12 atoms, 63 k-points, 504-point k-mesh for the density of states, spin-polarised): 40 s on 16 vCPUs (Intel Xeon).", "r²SCAN+rVV10+SOC single point with density of states (12 atoms, 63 k-points, 504-point k-mesh for the density of states): 4.0 min on 16 vCPUs (Intel Xeon).", "r²SCAN+rVV10+SOC single point with band energies (12 atoms, 63 k-points, bands at 15 k-points): 48 s on 16 vCPUs (Intel Xeon).", "Together these used 5.1 vCPU-hours."]}}